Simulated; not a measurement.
{"material": "amorphous Ta₀.₆Zn₀.₄O₁.₉ on InAs", "family": "amorphous insulators on silicon, germanium and other cubic channels", "design": {"channel": "InAs", "host": "Ta", "guest": "Zn", "share": 0.4, "nitrogen": 0}, "what": "one periodic stack of amorphous Ta₀.₆Zn₀.₄O₁.₉ and InAs(001), with two interfaces", "formula": "In48Ta34Zn23As40O120", "method": "A stack is periodic, with two abrupt interfaces on InAs(001), and has no native oxide, interlayer, hydrogen or fixed charge. Both of the channel's faces end in In. The insulator has just enough extra anions to take the electrons of the faces' cut bonds. The insulator was melted and quenched between the faces by the learned potential PET-MAD, with every mass set to 25 u, under restraints that keep the channel whole, its back bonds free of anions, the anions apart and the film unpolarised. Then r²SCAN relaxed it for up to about eight steps at one k-point, with the channel's inner planes held, and lined up the two sides by the potentials at their atoms. The insulator's edges are medians over 6 cells of the glass alone, which PET-MAD quenched and r²SCAN relaxed. They are from PBE0 with 1/ε∞ of exact exchange, in one snapshot of PET-MAD's zero-point and 300 K vibrations. The channel's edges are HSE06's at r²SCAN's lattice, with the valence edge raised as spin–orbit coupling raises r²SCAN's. The code is our DFT code, but for the channel's lattice and spin–orbit shift and the glass's ε∞, which are VASP's.", "check_against_measurements": {"summary": "This method failed its check, against internal photoemission from one group on 12 channels and photoemission from seven groups on silicon. Between channels, a change in the insulator's conduction edge over the channel's valence edge was 0.68 eV off (root mean square), where 0.5 was allowed and predicting no change gives 0.70. A change of insulator was 0.69 eV off for electrons, against 0.64, and 0.87 for holes, against 0.92. Without silica, both were about twice as far off as predicting no change. Against internal photoemission, the conduction edges of insulators other than silica lay 0.5 eV too low on silicon, on average, and 0.5 eV too high on germanium. Barriers for holes were 0.7 eV too high on average, and Al₂O₃'s and HfO₂'s on silicon 0.9 to 2.3 eV too high. Nine of the alloy channels weren't compared, SiGe among them. The channel's gap, which the barrier for electrons subtracts, is unchecked, as are the density, the permittivity and the bonds.", "properties": {}}, "caveats": ["The potential feels no long-range field, and it sets where the ions near the interface end up, and so the interface's dipole. Melting eight pairs again in r²SCAN moved their mean barriers by up to 0.7 eV, and the standard errors leave that out.", "A stack has a gap if r²SCAN gives it over 0.3 eV at its one k-point. The others are averaged in, and the mean is unsound if they are the majority.", "By our own rule, a cell is partly crystallised if its cations' strongest Bragg peak is over half a perfect crystal's. Glassy ones have 0.15 to 0.4 of it, and some lie between.", "The hybrid's gaps of these glasses can miss those of real films by about 2 eV either way. Silica's is 9.9 eV against a measured 8.9 (Afanas'ev and Stesmans, 2000)."], "this_stack": {"electron_barrier_ev": 2.623, "hole_barrier_ev": 2.851, "r2scan_gap_at_one_k_point_ev": 1.265}, "mean_of_all_stacks": {"electron_barrier_ev": 2.693, "hole_barrier_ev": 2.781, "percent_with_a_gap": 100.0}, "partly_crystallised": false, "strongest_bragg_peak_of_the_cations": 0.154, "mean_atom_of_the_channel_faces": {"bonds_to_insulator_anions": 2.875, "bonds_to_insulator_cations": 0.375, "bonds_along_the_face": 0.0, "share_with_under_four_bonds": 0.0}, "largest_force_left_ev_angstrom": 0.405, "quench_ps": 15.0, "structure_from_learned_potential": {"lattice_angstrom": [[12.219, 0.0, 0.0], [0.0, 12.219, 0.0], [0.0, 0.0, 33.138]], "sites_fractional": [["In", 0.0323, 0.0363, 0.4711], ["In", 0.2662, 0.2556, 0.4598], ["In", 0.0165, 0.5333, 0.448], ["In", 0.2537, 0.7589, 0.4398], ["In", 0.5389, 0.039, 0.4574], ["In", 0.7348, 0.255, 0.46], ["In", 0.5405, 0.5463, 0.4779], ["In", 0.7302, 0.7736, 0.4682], ["As", 0.1275, 0.3746, 0.4135], ["As", 0.3842, 0.1303, 0.413], ["As", 0.1115, 0.8953, 0.413], ["As", 0.3993, 0.6232, 0.4128], ["As", 0.6236, 0.3994, 0.4182], ["As", 0.8905, 0.1414, 0.4191], ["As", 0.6337, 0.8895, 0.4128], ["As", 0.8632, 0.6452, 0.4131], ["In", 0.0036, 0.255, 0.3675], ["In", 0.2533, 0.0051, 0.3679], ["In", 0.9985, 0.7538, 0.3672], ["In", 0.2584, 0.5026, 0.3695], ["In", 0.5082, 0.2632, 0.369], ["In", 0.7677, 0.0138, 0.3695], ["In", 0.5078, 0.7573, 0.3673], ["In", 0.7557, 0.5049, 0.3685], ["As", 0.125, 0.125, 0.3226], ["As", 0.375, 0.375, 0.3226], ["As", 0.125, 0.625, 0.3226], ["As", 0.375, 0.875, 0.3226], ["As", 0.625, 0.125, 0.3226], ["As", 0.875, 0.375, 0.3226], ["As", 0.625, 0.625, 0.3226], ["As", 0.875, 0.875, 0.3226], ["In", 0.0, 0.0, 0.2765], ["In", 0.25, 0.25, 0.2765], ["In", 0.0, 0.5, 0.2765], ["In", 0.25, 0.75, 0.2765], ["In", 0.5, 0.0, 0.2765], ["In", 0.75, 0.25, 0.2765], ["In", 0.5, 0.5, 0.2765], ["In", 0.75, 0.75, 0.2765], ["As", 0.125, 0.375, 0.2304], ["As", 0.375, 0.125, 0.2304], ["As", 0.125, 0.875, 0.2304], ["As", 0.375, 0.625, 0.2304], ["As", 0.625, 0.375, 0.2304], ["As", 0.875, 0.125, 0.2304], ["As", 0.625, 0.875, 0.2304], ["As", 0.875, 0.625, 0.2304], ["In", 0.0, 0.25, 0.1844], ["In", 0.25, 0.0, 0.1844], ["In", 0.0, 0.75, 0.1844], ["In", 0.25, 0.5, 0.1844], ["In", 0.5, 0.25, 0.1844], ["In", 0.75, 0.0, 0.1844], ["In", 0.5, 0.75, 0.1844], ["In", 0.75, 0.5, 0.1844], ["As", 0.125, 0.125, 0.1383], ["As", 0.375, 0.375, 0.1383], ["As", 0.125, 0.625, 0.1383], ["As", 0.375, 0.875, 0.1383], ["As", 0.625, 0.125, 0.1383], ["As", 0.875, 0.375, 0.1383], ["As", 0.625, 0.625, 0.1383], ["As", 0.875, 0.875, 0.1383], ["In", 0.0029, 0.9983, 0.0928], ["In", 0.2497, 0.2488, 0.0935], ["In", 0.998, 0.5061, 0.0913], ["In", 0.251, 0.751, 0.0889], ["In", 0.5014, 0.9968, 0.0919], ["In", 0.752, 0.2482, 0.0936], ["In", 0.4982, 0.504, 0.093], ["In", 0.7538, 0.7465, 0.0908], ["As", 0.1307, 0.3789, 0.0486], ["As", 0.3737, 0.1231, 0.0481], ["As", 0.1165, 0.8739, 0.0437], ["As", 0.3851, 0.6249, 0.0423], ["As", 0.6308, 0.379, 0.0494], ["As", 0.8775, 0.1264, 0.0473], ["As", 0.6208, 0.8656, 0.0438], ["As", 0.871, 0.6186, 0.0411], ["In", 0.9983, 0.2588, 0.0038], ["In", 0.2362, 0.0128, 0.0014], ["In", 0.9774, 0.7668, 0.994], ["In", 0.2678, 0.4836, 0.9995], ["In", 0.4877, 0.2694, 0.0091], ["In", 0.7697, 0.9776, 0.007], ["In", 0.5397, 0.7113, 0.9935], ["In", 0.7417, 0.4711, 0.9909], ["O", 0.2267, 0.9356, 0.6964], ["O", 0.0236, 0.2659, 0.9381], ["O", 0.1918, 0.474, 0.5405], ["O", 0.6966, 0.0539, 0.7235], ["Zn", 0.5701, 0.6619, 0.8962], ["O", 0.1803, 0.9148, 0.6115], ["O", 0.6003, 0.3076, 0.5796], ["O", 0.5659, 0.5431, 0.8129], ["O", 0.6182, 0.8782, 0.6868], ["Ta", 0.0799, 0.9577, 0.5733], ["Ta", 0.2826, 0.4879, 0.7439], ["O", 0.2311, 0.37, 0.9466], ["Zn", 0.3474, 0.075, 0.8344], ["O", 0.3257, 0.1641, 0.9527], ["Ta", 0.7012, 0.1857, 0.9261], ["O", 0.9733, 0.5815, 0.8219], ["O", 0.8831, 0.4357, 0.8749], ["Zn", 0.227, 0.4207, 0.5927], ["O", 0.1244, 0.5248, 0.6268], ["Ta", 0.8676, 0.7578, 0.6103], ["Ta", 0.2305, 0.6193, 0.6477], ["O", 0.5142, 0.7548, 0.7561], ["Ta", 0.6383, 0.1811, 0.6173], ["Zn", 0.911, 0.8929, 0.77], ["O", 0.7597, 0.0624, 0.9511], ["Ta", 0.8645, 0.5983, 0.5342], ["Ta", 0.4765, 0.6761, 0.8019], ["O", 0.3723, 0.7474, 0.8306], ["O", 0.3051, 0.4348, 0.871], ["O", 0.5866, 0.709, 0.4971], ["O", 0.7548, 0.6969, 0.5777], ["Ta", 0.9417, 0.3923, 0.8221], ["Zn", 0.0961, 0.0444, 0.793], ["O", 0.4907, 0.8359, 0.566], ["O", 0.3034, 0.0218, 0.5545], ["Ta", 0.4993, 0.2614, 0.5318], ["Ta", 0.8981, 0.2403, 0.6658], ["Ta", 0.154, 0.2288, 0.7216], ["O", 0.5895, 0.5264, 0.5821], ["Ta", 0.2298, 0.334, 0.8412], ["O", 0.8142, 0.1881, 0.8848], ["O", 0.9834, 0.9794, 0.9091], ["Zn", 0.8341, 0.9319, 0.9182], ["O", 0.6795, 0.6687, 0.7079], ["Zn", 0.9711, 0.4912, 0.6102], ["Ta", 0.1312, 0.8222, 0.728], ["O", 0.5044, 0.1357, 0.578], ["O", 0.3885, 0.0154, 0.8861], ["Ta", 0.5388, 0.3296, 0.7058], ["O", 0.6574, 0.4042, 0.7209], ["O", 0.1515, 0.5766, 0.7467], ["O", 0.4824, 0.9957, 0.9525], ["O", 0.4074, 0.3794, 0.7325], ["O", 0.5542, 0.2051, 0.4853], ["O", 0.972, 0.3347, 0.6279], ["O", 0.5927, 0.1317, 0.8886], ["O", 0.9978, 0.4254, 0.7696], ["Zn", 0.894, 0.3481, 0.9226], ["O", 0.3797, 0.5813, 0.7716], ["Zn", 0.7994, 0.4368, 0.7395], ["Ta", 0.3847, 0.8807, 0.9336], ["Zn", 0.096, 0.2301, 0.6197], ["O", 0.7138, 0.5832, 0.8804], ["Ta", 0.298, 0.8657, 0.6508], ["Zn", 0.4391, 0.7721, 0.5126], ["O", 0.3391, 0.8581, 0.9845], ["O", 0.4262, 0.4039, 0.9765], ["O", 0.0591, 0.19, 0.6773], ["Zn", 0.2553, 0.8457, 0.8196], ["O", 0.6646, 0.6152, 0.9663], ["O", 0.4913, 0.1067, 0.8085], ["Ta", 0.4514, 0.1264, 0.922], ["O", 0.7493, 0.3119, 0.5184], ["O", 0.7187, 0.5367, 0.5131], ["Zn", 0.9635, 0.5818, 0.8821], ["Ta", 0.4022, 0.4281, 0.9185], ["O", 0.88, 0.5717, 0.7342], ["O", 0.6346, 0.3422, 0.8559], ["O", 0.786, 0.8712, 0.6349], ["O", 0.8378, 0.872, 0.7162], ["Ta", 0.5899, 0.0536, 0.7661], ["O", 0.3512, 0.2472, 0.5222], ["O", 0.1658, 0.6195, 0.4691], ["O", 0.2978, 0.7333, 0.6175], ["O", 0.7666, 0.9863, 0.8591], ["O", 0.8701, 0.3135, 0.7108], ["O", 0.5265, 0.6692, 0.6488], ["O", 0.7176, 0.8852, 0.5254], ["O", 0.3109, 0.5601, 0.6894], ["Zn", 0.9898, 0.5361, 0.976], ["Ta", 0.2676, 0.5331, 0.4993], ["O", 0.8665, 0.0823, 0.6679], ["Zn", 0.5756, 0.2118, 0.8373], ["Zn", 0.6319, 0.7686, 0.5553], ["O", 0.0998, 0.1946, 0.7709], ["O", 0.0061, 0.7388, 0.7472], ["Ta", 0.6962, 0.4222, 0.552], ["O", 0.2725, 0.7849, 0.9065], ["Ta", 0.8289, 0.1147, 0.8324], ["O", 0.3234, 0.4197, 0.4695], ["O", 0.2334, 0.7914, 0.7642], ["O", 0.3208, 0.5682, 0.9386], ["O", 0.1345, 0.1485, 0.986], ["Ta", 0.7137, 0.8454, 0.8384], ["O", 0.3905, 0.6154, 0.5146], ["O", 0.0765, 0.1088, 0.5797], ["Zn", 0.3918, 0.2317, 0.7654], ["O", 0.3403, 0.8557, 0.4807], ["O", 0.8503, 0.8606, 0.9724], ["O", 0.7527, 0.8056, 0.894], ["O", 0.59, 0.7432, 0.8409], ["O", 0.9359, 0.0283, 0.8066], ["O", 0.8613, 0.7223, 0.5025], ["O", 0.5438, 0.2129, 0.7447], ["O", 0.9604, 0.8705, 0.5874], ["Ta", 0.7707, 0.0269, 0.5273], ["O", 0.2915, 0.1613, 0.7238], ["O", 0.6416, 0.041, 0.642], ["O", 0.2413, 0.4086, 0.7906], ["O", 0.6354, 0.9295, 0.7956], ["O", 0.2215, 0.9809, 0.9356], ["Ta", 0.112, 0.9056, 0.9068], ["O", 0.3404, 0.5278, 0.6091], ["O", 0.1994, 0.2115, 0.8813], ["O", 0.0568, 0.9459, 0.7472], ["O", 0.5107, 0.5142, 0.8989], ["O", 0.789, 0.4487, 0.8013], ["O", 0.1337, 0.8889, 0.8519], ["O", 0.4716, 0.005, 0.7313], ["Zn", 0.3143, 0.0048, 0.7415], ["Ta", 0.6807, 0.4789, 0.8413], ["Zn", 0.5102, 0.0029, 0.6745], ["O", 0.4992, 0.0004, 0.5155], ["O", 0.1333, 0.5948, 0.9779], ["O", 0.2283, 0.27, 0.5965], ["O", 0.1619, 0.7412, 0.6757], ["Ta", 0.7659, 0.9691, 0.6811], ["O", 0.1237, 0.5958, 0.8872], ["Ta", 0.0055, 0.5845, 0.7669], ["O", 0.7054, 0.1419, 0.8014], ["Zn", 0.8324, 0.7066, 0.7078], ["O", 0.9212, 0.0289, 0.5201], ["O", 0.1891, 0.3727, 0.7135], ["Zn", 0.2238, 0.1723, 0.5511], ["O", 0.5115, 0.432, 0.6592], ["O", 0.7614, 0.2561, 0.6362], ["O", 0.4054, 0.9688, 0.6296], ["O", 0.566, 0.1912, 0.9608], ["O", 0.8248, 0.8002, 0.8065], ["O", 0.9561, 0.5092, 0.5052], ["O", 0.9014, 0.6809, 0.6556], ["Ta", 0.1786, 0.231, 0.9375], ["O", 0.906, 0.4089, 0.9813], ["O", 0.8242, 0.4684, 0.5778], ["O", 0.533, 0.4085, 0.5185], ["O", 0.7391, 0.3265, 0.9448], ["O", 0.1168, 0.9243, 0.5201], ["O", 0.5457, 0.2242, 0.6613], ["Zn", 0.2593, 0.9776, 0.4985], ["O", 0.4004, 0.8049, 0.6857], ["O", 0.3236, 0.2279, 0.8168], ["O", 0.7254, 0.1067, 0.5717], ["O", 0.4369, 0.2825, 0.9017], ["Zn", 0.7727, 0.6784, 0.9282], ["Ta", 0.1965, 0.657, 0.9279], ["Ta", 0.4904, 0.5405, 0.6233], ["O", 0.0823, 0.7801, 0.9404], ["O", 0.4955, 0.7671, 0.9326], ["Ta", 0.5558, 0.7471, 0.6998], ["O", 0.2554, 0.0007, 0.7959], ["O", 0.0801, 0.3712, 0.8462], ["O", 0.7142, 0.081, 0.4794], ["O", 0.9173, 0.6256, 0.9352], ["Ta", 0.4462, 0.9894, 0.5677], ["O", 0.9578, 0.6374, 0.5791], ["O", 0.1792, 0.1237, 0.4906], ["O", 0.904, 0.2483, 0.8157]]}, "structure_after_r2scan": {"lattice_angstrom": [[12.219, 0.0, 0.0], [0.0, 12.219, 0.0], [0.0, 0.0, 33.138]], "sites_fractional": [["In", 0.0266, 0.0188, 0.4732], ["In", 0.2671, 0.236, 0.462], ["In", 0.0158, 0.5156, 0.4495], ["In", 0.2499, 0.7447, 0.4393], ["In", 0.5275, 0.0169, 0.4596], ["In", 0.7275, 0.2326, 0.4621], ["In", 0.5427, 0.5038, 0.4845], ["In", 0.7284, 0.7424, 0.4643], ["As", 0.1292, 0.3607, 0.4146], ["As", 0.3811, 0.1163, 0.4127], ["As", 0.1103, 0.8859, 0.4141], ["As", 0.3954, 0.6096, 0.4135], ["As", 0.6248, 0.3863, 0.42], ["As", 0.8865, 0.1286, 0.4202], ["As", 0.6282, 0.8746, 0.4137], ["As", 0.8691, 0.6331, 0.4121], ["In", 0.9978, 0.2484, 0.3686], ["In", 0.2477, 0.9993, 0.3679], ["In", 0.9967, 0.7504, 0.3667], ["In", 0.2526, 0.4968, 0.3698], ["In", 0.503, 0.257, 0.3707], ["In", 0.7598, 0.0059, 0.3708], ["In", 0.4993, 0.7491, 0.368], ["In", 0.7497, 0.4986, 0.3688], ["As", 0.125, 0.125, 0.3226], ["As", 0.375, 0.375, 0.3226], ["As", 0.125, 0.625, 0.3226], ["As", 0.375, 0.875, 0.3226], ["As", 0.625, 0.125, 0.3226], ["As", 0.875, 0.375, 0.3226], ["As", 0.625, 0.625, 0.3226], ["As", 0.875, 0.875, 0.3226], ["In", 0.0, 0.0, 0.2765], ["In", 0.25, 0.25, 0.2765], ["In", 0.0, 0.5, 0.2765], ["In", 0.25, 0.75, 0.2765], ["In", 0.5, 0.0, 0.2765], ["In", 0.75, 0.25, 0.2765], ["In", 0.5, 0.5, 0.2765], ["In", 0.75, 0.75, 0.2765], ["As", 0.125, 0.375, 0.2304], ["As", 0.375, 0.125, 0.2304], ["As", 0.125, 0.875, 0.2304], ["As", 0.375, 0.625, 0.2304], ["As", 0.625, 0.375, 0.2304], ["As", 0.875, 0.125, 0.2304], ["As", 0.625, 0.875, 0.2304], ["As", 0.875, 0.625, 0.2304], ["In", 0.0, 0.25, 0.1844], ["In", 0.25, 0.0, 0.1844], ["In", 0.0, 0.75, 0.1844], ["In", 0.25, 0.5, 0.1844], ["In", 0.5, 0.25, 0.1844], ["In", 0.75, 0.0, 0.1844], ["In", 0.5, 0.75, 0.1844], ["In", 0.75, 0.5, 0.1844], ["As", 0.125, 0.125, 0.1383], ["As", 0.375, 0.375, 0.1383], ["As", 0.125, 0.625, 0.1383], ["As", 0.375, 0.875, 0.1383], ["As", 0.625, 0.125, 0.1383], ["As", 0.875, 0.375, 0.1383], ["As", 0.625, 0.625, 0.1383], ["As", 0.875, 0.875, 0.1383], ["In", 0.001, 0.9999, 0.0931], ["In", 0.2479, 0.2499, 0.0931], ["In", 0.9938, 0.5103, 0.0913], ["In", 0.2527, 0.749, 0.0897], ["In", 0.5026, 0.9953, 0.0921], ["In", 0.7493, 0.249, 0.0944], ["In", 0.494, 0.5068, 0.0925], ["In", 0.7543, 0.7449, 0.0905], ["As", 0.1211, 0.379, 0.0498], ["As", 0.3663, 0.1144, 0.0502], ["As", 0.1173, 0.8722, 0.0462], ["As", 0.3763, 0.6212, 0.0407], ["As", 0.6214, 0.3724, 0.0503], ["As", 0.8689, 0.1223, 0.0486], ["As", 0.6174, 0.8569, 0.0439], ["As", 0.8658, 0.6141, 0.0398], ["In", 0.987, 0.2573, 0.0065], ["In", 0.2279, 0.0091, 0.0008], ["In", 0.9896, 0.7606, 0.9971], ["In", 0.2477, 0.4807, 0.9984], ["In", 0.4758, 0.2611, 0.0112], ["In", 0.7709, 0.9665, 0.0091], ["In", 0.545, 0.6925, 0.9957], ["In", 0.7343, 0.4469, 0.9906], ["O", 0.2193, 0.8766, 0.7033], ["O", 0.0006, 0.2363, 0.9404], ["O", 0.1873, 0.4507, 0.5365], ["O", 0.6983, 0.0009, 0.7283], ["Zn", 0.5531, 0.6248, 0.8976], ["O", 0.1765, 0.8657, 0.6141], ["O", 0.5971, 0.2484, 0.5799], ["O", 0.5623, 0.4927, 0.8168], ["O", 0.6171, 0.8225, 0.6898], ["Ta", 0.0779, 0.9167, 0.5755], ["Ta", 0.272, 0.4303, 0.7442], ["O", 0.2122, 0.3361, 0.9464], ["Zn", 0.3376, 0.0351, 0.8359], ["O", 0.3059, 0.1237, 0.9559], ["Ta", 0.6855, 0.1632, 0.9268], ["O", 0.9582, 0.5329, 0.8146], ["O", 0.8498, 0.3947, 0.8698], ["Zn", 0.1999, 0.3892, 0.5883], ["O", 0.1063, 0.4836, 0.6279], ["Ta", 0.8643, 0.7103, 0.6078], ["Ta", 0.2212, 0.5661, 0.6492], ["O", 0.5033, 0.7012, 0.7603], ["Ta", 0.629, 0.1261, 0.6209], ["Zn", 0.8891, 0.8485, 0.7726], ["O", 0.7359, 0.0378, 0.9529], ["Ta", 0.8549, 0.5502, 0.5339], ["Ta", 0.4629, 0.6161, 0.8047], ["O", 0.3552, 0.681, 0.8337], ["O", 0.2852, 0.4029, 0.8709], ["O", 0.5865, 0.676, 0.4948], ["O", 0.7442, 0.6638, 0.5773], ["Ta", 0.927, 0.3389, 0.8202], ["Zn", 0.0899, 0.9819, 0.8], ["O", 0.4923, 0.8204, 0.558], ["O", 0.2859, 0.9884, 0.5573], ["Ta", 0.4986, 0.2052, 0.5315], ["Ta", 0.8845, 0.1899, 0.67], ["Ta", 0.1467, 0.1649, 0.7248], ["O", 0.5803, 0.4659, 0.5926], ["Ta", 0.2089, 0.2976, 0.8434], ["O", 0.7978, 0.154, 0.8877], ["O", 0.9325, 0.9625, 0.8945], ["Zn", 0.8, 0.9003, 0.9212], ["O", 0.6851, 0.6261, 0.7153], ["Zn", 0.9419, 0.4613, 0.6236], ["Ta", 0.1188, 0.766, 0.7332], ["O", 0.4824, 0.0946, 0.5909], ["O", 0.3711, 0.9836, 0.8907], ["Ta", 0.5256, 0.2793, 0.7075], ["O", 0.6338, 0.3757, 0.7151], ["O", 0.14, 0.5191, 0.7384], ["O", 0.4798, 0.9678, 0.9542], ["O", 0.394, 0.3207, 0.7371], ["O", 0.5502, 0.1895, 0.4787], ["O", 0.9576, 0.2971, 0.6372], ["O", 0.5724, 0.1034, 0.8916], ["O", 0.9899, 0.3622, 0.7684], ["Zn", 0.8796, 0.3262, 0.9215], ["O", 0.371, 0.525, 0.7713], ["Zn", 0.7745, 0.3853, 0.7379], ["Ta", 0.3871, 0.8566, 0.931], ["Zn", 0.0792, 0.1913, 0.6232], ["O", 0.6939, 0.542, 0.8823], ["Ta", 0.2864, 0.8114, 0.6548], ["Zn", 0.4406, 0.7413, 0.5067], ["O", 0.3018, 0.8596, 0.9757], ["O", 0.3991, 0.3888, 0.9797], ["O", 0.0474, 0.1385, 0.6804], ["Zn", 0.2478, 0.7961, 0.826], ["O", 0.6611, 0.5917, 0.9678], ["O", 0.4788, 0.0754, 0.8086], ["Ta", 0.4382, 0.1029, 0.9265], ["O", 0.7488, 0.2696, 0.5227], ["O", 0.7029, 0.4916, 0.519], ["Zn", 0.9602, 0.5522, 0.8716], ["Ta", 0.3715, 0.4001, 0.9207], ["O", 0.8757, 0.5008, 0.7256], ["O", 0.6253, 0.3013, 0.8636], ["O", 0.7911, 0.8156, 0.6393], ["O", 0.8337, 0.8198, 0.7184], ["Ta", 0.5858, 0.0148, 0.7671], ["O", 0.3499, 0.2182, 0.5246], ["O", 0.1664, 0.6036, 0.4695], ["O", 0.2978, 0.6822, 0.6218], ["O", 0.7328, 0.9476, 0.8626], ["O", 0.84, 0.2505, 0.7158], ["O", 0.5126, 0.5939, 0.6624], ["O", 0.72, 0.8521, 0.5194], ["O", 0.3044, 0.4982, 0.6883], ["Zn", 0.9756, 0.5322, 0.9717], ["Ta", 0.2698, 0.5126, 0.4979], ["O", 0.8587, 0.0304, 0.6699], ["Zn", 0.5745, 0.1718, 0.8377], ["Zn", 0.6327, 0.7421, 0.5501], ["O", 0.0955, 0.128, 0.7745], ["O", 0.9898, 0.6747, 0.7388], ["Ta", 0.6871, 0.3731, 0.5577], ["O", 0.2672, 0.7742, 0.9023], ["Ta", 0.8208, 0.0626, 0.8383], ["O", 0.3304, 0.3983, 0.4697], ["O", 0.1999, 0.7247, 0.7748], ["O", 0.2867, 0.5464, 0.9381], ["O", 0.1249, 0.1498, 0.9962], ["Ta", 0.6904, 0.8044, 0.8409], ["O", 0.3942, 0.5868, 0.517], ["O", 0.0628, 0.0625, 0.5868], ["Zn", 0.384, 0.1787, 0.7701], ["O", 0.3434, 0.8401, 0.4805], ["O", 0.8612, 0.8568, 0.9749], ["O", 0.7252, 0.771, 0.8984], ["O", 0.5701, 0.7001, 0.8434], ["O", 0.9154, 0.9744, 0.8086], ["O", 0.8442, 0.6712, 0.5018], ["O", 0.5519, 0.1734, 0.7484], ["O", 0.9559, 0.8297, 0.5872], ["Ta", 0.7648, 0.9957, 0.5261], ["O", 0.2875, 0.1046, 0.7265], ["O", 0.6378, 0.9846, 0.645], ["O", 0.2181, 0.3714, 0.7924], ["O", 0.6142, 0.8899, 0.7995], ["O", 0.1369, 0.0153, 0.9341], ["Ta", 0.0696, 0.91, 0.903], ["O", 0.3244, 0.4823, 0.6083], ["O", 0.1744, 0.1822, 0.8827], ["O", 0.044, 0.8852, 0.754], ["O", 0.4822, 0.4871, 0.9041], ["O", 0.7752, 0.3896, 0.7985], ["O", 0.1206, 0.8892, 0.8505], ["O", 0.4722, 0.9631, 0.7322], ["Zn", 0.3162, 0.9496, 0.7438], ["Ta", 0.683, 0.4296, 0.8448], ["Zn", 0.5022, 0.9335, 0.6752], ["O", 0.4886, 0.0287, 0.5217], ["O", 0.1126, 0.6059, 0.977], ["O", 0.201, 0.2394, 0.5949], ["O", 0.164, 0.6919, 0.6785], ["Ta", 0.7607, 0.9165, 0.6836], ["O", 0.1134, 0.5977, 0.8813], ["Ta", 0.9958, 0.5198, 0.7598], ["O", 0.701, 0.0993, 0.8058], ["Zn", 0.8383, 0.6528, 0.7052], ["O", 0.915, 0.0071, 0.5208], ["O", 0.1817, 0.3088, 0.7176], ["Zn", 0.2137, 0.1437, 0.5509], ["O", 0.4662, 0.355, 0.6585], ["O", 0.7549, 0.204, 0.6363], ["O", 0.3923, 0.9185, 0.6295], ["O", 0.5478, 0.1715, 0.9637], ["O", 0.8054, 0.7579, 0.8112], ["O", 0.9423, 0.4633, 0.5022], ["O", 0.8927, 0.6105, 0.65], ["Ta", 0.1529, 0.1959, 0.9396], ["O", 0.8995, 0.3994, 0.9795], ["O", 0.8163, 0.4313, 0.5816], ["O", 0.5334, 0.3618, 0.5239], ["O", 0.7291, 0.3008, 0.9481], ["O", 0.1092, 0.8973, 0.5203], ["O", 0.5475, 0.1675, 0.6671], ["Zn", 0.251, 0.9529, 0.4994], ["O", 0.4066, 0.7706, 0.6864], ["O", 0.3033, 0.1889, 0.82], ["O", 0.7052, 0.053, 0.5728], ["O", 0.4138, 0.2543, 0.9069], ["Zn", 0.7644, 0.6366, 0.9243], ["Ta", 0.1802, 0.6553, 0.9238], ["Ta", 0.4693, 0.4793, 0.6294], ["O", 0.0664, 0.7808, 0.9361], ["O", 0.4874, 0.737, 0.9358], ["Ta", 0.5556, 0.6911, 0.7058], ["O", 0.2666, 0.9398, 0.7981], ["O", 0.0594, 0.3462, 0.85], ["O", 0.7079, 0.0551, 0.4797], ["O", 0.9091, 0.5863, 0.9235], ["Ta", 0.4283, 0.9583, 0.5725], ["O", 0.953, 0.6036, 0.5742], ["O", 0.175, 0.1028, 0.4928], ["O", 0.9073, 0.1916, 0.8217]]}, "definitions": "The barrier for holes is the channel's valence edge less the insulator's, and that for electrons is the insulator's conduction edge less the channel's. By our own rule, the glass's valence edge passes over one filled level for every 20 anions, which in oxides usually puts it 0.2 to 0.7 eV under the highest, and with nitrogen can put it further. Its conduction edge passes over up to as many empty levels that are spread over fewer than ten atoms.", "run_times": ["r²SCAN and HSE06 on the channel's crystal in our DFT code (8 atoms): 52 s on 16 vCPUs (AMD EPYC).", "melt, quench and vibrations of the glass with PET-MAD, 6 runs (107 atoms): 2,468 to 2,674 s each on 4 vCPUs (AMD EPYC).", "r²SCAN relaxation of the glass in our DFT code, 6 runs (107 atoms): 416 to 2,277 s each on 16 vCPUs (AMD EPYC, Intel Xeon).", "levels of the glass in our DFT code, once with HSE06 and twice with dielectric-dependent PBE0, 6 runs (107 atoms): 409 to 850 s each on 16 vCPUs (Intel Xeon).", "melt and quench of the insulator on the channel with PET-MAD, 10 runs (265 atoms): 716 to 1,541 s each on 16 vCPUs (AMD EPYC, Intel Xeon).", "r²SCAN relaxation of the stack in our DFT code, 10 runs (265 atoms): 433 to 1,535 s each on 16 vCPUs (AMD EPYC, Intel Xeon)."]}